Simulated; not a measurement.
{"formula": "DyAs", "space_group": "Fm-3m", "property": "relaxed structure and ground state", "method": {"name": "HSEsol", "program": "our DFT code", "in_general": "The crystal is relaxed with density functional theory in our DFT code, a plane-wave PAW code, using HSEsol, a hybrid of PBEsol with a quarter of exact exchange at short range, with spin. DFT starts from a learned potential's guess (PET-MAD or PET-OMat) where that lies near the starting structure, and from the starting structure too where the guess goes far. A few collinear magnetic orders are tried wherever a moment survives, and the relaxation keeps the starting symmetry unless such an order lowers it. All this is at 0 K, for perfectly ordered crystals, without zero-point energy, spin–orbit coupling, a Hubbard U or long-range dispersion forces. Here r²SCAN relaxes each crystal first and searches its magnetic orders. HSEsol then relaxes it again on a coarser k-mesh, and its energy is corrected to the usual mesh by the change that r²SCAN shows between the two. In HSE06, where we tested it, that leaves an error of about 2 meV per atom in an insulator, and up to 20 in a metal. Where both functionals give a crystal no moments and a gap of over 0.15 eV, and r²SCAN shows that the coarser mesh displaces its structure, that is corrected in the same way.", "caveats": ["Holding 4f in the core can leave false steps in formation energy against La and Lu, which keep it in the valence. We haven't measured them in HSEsol. A frozen 4f shell overstates the lanthanides' contraction. In our r²SCAN tests against measured cells, insulators' volumes were typically 2% too large with Pr or Nd and 1 to 2% too small with Dy to Tm, against 0.5% too large with Y, La or Lu.", "HSEsol keeps HSE06's screening length, which HSE06's authors chose partly by its agreement with 13 solids' measured band gaps.", "Our PAW files hold the 4f electrons of Dy in the core, as those of a trivalent ion, so its 4f moments and levels are left out unless a method treats that shell by name."]}, "notes": ["Dy is calculated as trivalent, with its 4f electrons held in the core, so their moment and levels are left out. Its PAW file is pslibrary's, regenerated by Quantum ESPRESSO 7.5's atomic code with an added f projector that was set by agreement with VASP.", "Holding 4f in the core can leave false steps in formation energy against La and Lu, which keep it in the valence. We haven't measured them in HSEsol. A frozen 4f shell overstates the lanthanides' contraction. In our r²SCAN tests against measured cells, insulators' volumes were typically 2% too large with Pr or Nd and 1 to 2% too small with Dy to Tm, against 0.5% too large with Y, La or Lu.", "HSEsol began from r²SCAN's result, and ran on a coarser k-mesh. Its energy is corrected to the usual mesh by the change that r²SCAN shows between the two, which in a metal leaves it uncertain by 5 to 20 meV per atom."], "structure": {"cell": {"a": 5.745}, "sites": [["Dy", "4a", 0, 0, 0], ["As", "4b", 0.5, 0.5, 0.5]], "relaxed_in": "HSEsol", "starting_structure": "a measured one from the Crystallography Open Database", "before_relaxation": {"space_group": "Fm-3m", "cell": {"a": 5.78}, "sites": [["Dy", "4a", 0, 0, 0], ["As", "4b", 0.5, 0.5, 0.5]]}}, "values": {"volume_Å3_per_atom": 23.7, "density_g_per_cm3": 8.32, "formation_energy_eV_per_atom": -1.802, "band_gap_eV": 0.0, "magnetic_order_without_4f_moments": "none"}, "measured": ["Measured at an unlisted temperature: a = 5.780 Å (Wyckoff, Crystal Structures, volume 1, 1963; COD 9008623). The relaxed volume is 1.8% smaller."], "notes_on_the_results": {"notes": ["Relaxed DyAs: space group Fm-3m, 2 atoms in the primitive cell, 23.70 Å³ per atom, 8.32 g/cm³", "Neighbours: Dy has 6 As at 2.87 Å [DyAs₆ octahedron]. As has 6 Dy at 2.87 Å.", "Formation energy: −1.802 eV per atom, from hcp Dy (space group P6_3/mmc, with weak antiferromagnetic 5d moments in HSEsol) and black As (space group Cmce; HSEsol puts this form 19 meV per atom lower than grey As).", "Magnetism: no moments. Dy's 4f moment is left out, since its 4f electrons are held in the core. No lower state with moments came from a search in r²SCAN.", "r²SCAN had relaxed the crystal to 24.42 Å³ per atom.", "Band gap (HSEsol): none, so it is a metal."]}, "run_times": {"this_calculation": ["Our DFT code, r²SCAN single point, 6 runs (2 atoms): from 2 s (10×10×10 k-mesh, light settings) to 8 s (10×10×10 k-mesh, spin-polarised, light settings) on 4 vCPUs (Intel Xeon), summing to 25 s.", "Our DFT code, r²SCAN relaxation, 2 runs (2 atoms, 4 steps): 13 s (12×12×12 k-mesh) and 16 s (16×16×16 k-mesh) on 4 vCPUs (Intel Xeon).", "Our DFT code, HSEsol relaxation (2 atoms, 1,024 k-points, 5 steps): 2.1 min on 16 vCPUs (AMD EPYC).", "Together these used 37 vCPU-minutes."]}}